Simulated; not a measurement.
{"formula": "AgMgScF6", "space_group": "P-31c", "property": "spin–orbit splittings at the band edges", "method": {"name": "r²SCAN with spin–orbit coupling", "program": "dft", "known_error": "In our tests on 11 semiconductors with no atom heavier than tellurium, r²SCAN's split-off energies were typically 5% under the measured ones (in Carrier and Wei, arXiv:cond-mat/0403409), while its gaps are usually too narrow, and its spin splittings have had only one test against measurement (Sakano et al., arXiv:1205.3005)."}, "notes": ["The bands, and so the gap, were made self-consistent with spin–orbit coupling, with no atom moved.", "The crystal has an inversion, which with time reversal keeps every level twofold, so no band's spins are split.", "The remaining notes are on the crystal's structure and ground state.", "r²SCAN puts Cu's and Ag's filled d levels too high, so such a compound's gap is typically 1 to 2 eV too narrow, and can close."], "structure": {"cell": {"a": 5.403, "c": 9.994}, "sites": [["Ag", "2b", 0, 0, 0], ["Mg", "2c", "1/3", "2/3", 0.25], ["Sc", "2d", "2/3", "1/3", 0.25], ["F", "12i", 0.0044, 0.3758, 0.1436]], "relaxed_in": "r²SCAN", "starting_structure": "a calculated one from the Alexandria database"}, "values": {"r²SCAN_gap_without_the_coupling_eV": 3.66, "r²SCAN_gap_with_the_coupling_eV": 3.59, "valence_top_at": "M", "conduction_bottom_at": "Γ", "valence_spin_splitting_meV": 0, "valence_spin_splitting_coefficient_α_eV_Å": 0, "conduction_spin_splitting_meV": 0, "conduction_spin_splitting_coefficient_α_eV_Å": 0}, "ground_state": {"method": "r²SCAN", "program": "dft", "energy_above_hull_meV_per_atom": 52, "magnetic_order": "none"}, "notes_on_the_results": {"notes": ["Without the coupling, neither edge is a threefold level that lies clear of the other bands, so no split-off energy is given."]}, "run_times": {"this_property": ["r²SCAN+SOC single point with band energies (18 atoms, 48 k-points, with a search for the band edges over many further k-points): 14 s on 16 vCPUs (AMD EPYC)."]}}